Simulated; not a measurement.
{"material": "amorphous SiO₂/largely crystalline HfO₂ with an oxide layer of 75% Y and 25% La", "family": "dipole layers between amorphous silica and largely crystalline hafnia", "design": {"dopant": "Y", "codopant": "La", "share": 25}, "added_cations_1e14_per_cm2": {"La": 1.81, "Y": 5.44}, "method": "Learned potentials made this structure. NEP89 quenched the two films, and PET-MAD relaxed them, and then, with every mass set to 25 u, melted the middle of the stack at 5000 K, held it at 3200 K for 4.5 ps, cooled it to 1400 K in 9 ps and then to 100 K, and relaxed it. r²SCAN at 500 eV (PAW, Γ point, dipole correction) then relaxed it for up to 12 steps, towards 0.12 eV/Å. Atoms tagged 0 stayed where the potentials put them, and those tagged 2 moved as one body. The undoped stacks' and crystalline oxides' values were calculated beforehand in the DFT code, with the same PAW files. A threshold shift is the vacuum step of a blank, which is the same stack with a layer of HfO₂, less this stack's.", "check_against_measurements": "This method missed its check: for six elements, differences between mean shifts were 0.32 V off, where 0.25 was allowed and predicting no change gives 0.44. That supports a large change's direction, and not its size. The other quantities are unchecked. Measured with Y alone, in other stacks: −0.14 V for 0.1 nm of its oxide, and −0.22 V for 0.7 nm (Zheng et al., IEEE Transactions on Electron Devices, 2022).", "limits": "There is no silicon channel, gate metal or fixed charge, and the layer was put at the interface by hand. The potentials have no explicit long-range electrostatics. PET-MAD's energies favour large dipoles more than r²SCAN's do, so it probably exaggerates differences between layers. The slab's free faces can set its gap. The melt's height is fixed by an assumed volume for each oxide, which the added thickness mostly repeats.", "note": "This is one small glass. Its step scatters from glass to glass by 0.6 to 1.2 V, depending on the layer, so only the mean of many is a prediction. A state's shares are as the DFT code divides it among the atoms, and another division would give other shares.", "zero_of_the_shifts": "The blank only adds HfO₂ to HfO₂, which should shift nothing, yet its vacuum step lies 0.26 ± 0.05 V from that of the stack with no layer, for an unknown cause. So the zero of these shifts is unsure by about that much, and those from the blank were mostly more negative than the measured ones.", "threshold_shift_of_all_cells_V": {"mean": -0.357, "standard_error": 0.072, "cells": 128, "mean_from_the_stack_with_no_layer": -0.092}, "r2SCAN": {"vacuum_step_hafnia_less_silica_eV": -0.431, "slab_gap_eV": 4.206, "highest_filled_state_shares": {"Si": 0.0, "O": 0.95, "Hf": 0.04, "Y": 0.0, "La": 0.0}, "lowest_empty_state_shares": {"Si": 0.11, "O": 0.64, "Hf": 0.05, "Y": 0.13, "La": 0.08}, "threshold_shift_V": -1.435, "largest_force_left_eV_per_angstrom": 0.112, "dopants": {"La": {"effective_coordination_number": 5.6, "oxygen_bond_angstrom": 2.466, "share_of_its_oxygens_on_Si": 0.45, "share_of_its_oxygens_on_Hf": 0.55}, "Y": {"effective_coordination_number": 5.32, "oxygen_bond_angstrom": 2.253, "share_of_its_oxygens_on_Si": 0.55, "share_of_its_oxygens_on_Hf": 0.48}}, "Si_O_Si_bridges": 40, "oxygens_on_one_Si": 16, "O_O_bonds": 0}, "structure_from_the_learned_potentials": {"cell_angstrom": [10.5, 10.5, 29.0], "elements": "Si O O O O Si O Si O O O O O O O O Si O O O O Si Si O Si Si Si Si O O O O O O O O O Si O O O Si Si O O O Si O Si Si Si Si O O Si O O O O O O O Si Si O O Si Si O Si O O O O O O O Hf O O O O O O Hf Hf Hf Hf Hf Hf Hf O O Hf Hf Hf Hf Hf Hf Hf Hf Hf Hf O O O O O Hf O O O Hf O O Hf O O O O O O O O O O O O O Hf O O Hf O O O O O Hf O O O O O Y O O O O La O Y Y O O Y La Y O O Y O O O", "tags": "00000110011001011111111110001000100000011011111001110100100101001111111022111212111212111222212111111221221221112122111222122212221122221112211211111111111111111111", "positions_angstrom": [[9.438, 1.567, 7.251], [3.667, 6.087, 7.41], [10.252, 8.343, 5.63], [7.912, 2.169, 7.404], [0.241, 3.894, 8.532], [9.953, 7.958, 12.13], [0.932, 4.991, 15.473], [0.986, 3.529, 7.159], [6.335, 0.138, 7.165], [6.51, 6.122, 11.841], [4.854, 1.291, 11.185], [3.45, 8.221, 8.934], [4.907, 9.695, 5.274], [10.238, 0.47, 11.134], [9.073, 8.654, 8.13], [0.433, 3.992, 12.554], [1.562, 3.868, 11.289], [7.526, 0.621, 10.976], [1.175, 5.177, 10.383], [4.17, 8.158, 13.998], [2.762, 1.307, 13.0], [6.27, 7.283, 10.793], [10.485, 4.01, 16.343], [5.267, 4.888, 14.264], [10.227, 5.002, 9.585], [6.342, 1.71, 7.521], [2.511, 9.424, 8.344], [1.383, 8.343, 5.834], [0.753, 8.286, 13.035], [2.467, 2.821, 7.281], [5.47, 8.047, 7.214], [5.261, 2.635, 6.705], [8.447, 4.232, 13.529], [9.355, 0.16, 6.47], [1.267, 4.969, 6.485], [10.402, 2.577, 6.395], [9.43, 6.233, 8.871], [3.481, 10.419, 5.685], [10.253, 1.352, 8.645], [1.795, 10.381, 9.498], [5.328, 6.679, 9.55], [2.72, 5.62, 6.164], [4.357, 1.301, 12.703], [9.212, 4.525, 10.783], [5.98, 1.797, 9.063], [5.586, 8.489, 11.698], [5.022, 3.396, 14.841], [7.583, 8.795, 5.885], [6.082, 9.27, 6.35], [6.357, 1.728, 10.616], [5.485, 8.853, 13.296], [9.062, 7.703, 9.402], [2.229, 6.995, 5.4], [8.843, 9.131, 12.335], [9.071, 9.065, 6.541], [2.196, 9.582, 5.115], [5.142, 2.528, 13.415], [1.453, 8.596, 7.44], [3.56, 4.339, 5.497], [7.606, 7.83, 10.072], [3.37, 10.364, 7.326], [10.216, 7.985, 10.52], [4.518, 7.212, 8.223], [3.714, 2.834, 6.184], [8.736, 1.073, 13.296], [9.543, 6.437, 12.629], [8.804, 0.238, 11.947], [9.417, 4.788, 12.396], [1.378, 2.42, 10.522], [0.675, 1.044, 9.935], [6.652, 3.182, 11.165], [3.457, 1.497, 5.254], [0.264, 9.697, 21.858], [3.768, 1.923, 22.066], [0.406, 8.627, 18.13], [2.008, 5.769, 20.025], [5.601, 0.521, 19.454], [7.267, 0.451, 23.447], [7.237, 2.948, 18.338], [7.263, 9.696, 21.86], [5.489, 3.322, 20.278], [5.505, 8.52, 20.211], [1.912, 3.274, 20.209], [5.515, 6.858, 23.878], [7.196, 4.504, 19.699], [3.766, 0.449, 23.446], [9.032, 2.016, 18.362], [7.178, 9.873, 19.849], [2.072, 7.198, 18.562], [2.015, 8.288, 22.343], [9.016, 3.041, 22.362], [9.014, 4.415, 23.832], [2.017, 1.601, 23.882], [3.878, 8.789, 16.123], [5.516, 8.288, 22.342], [0.278, 9.91, 19.673], [2.029, 1.997, 18.632], [7.166, 9.412, 16.19], [5.51, 7.184, 18.544], [3.846, 4.598, 19.772], [3.76, 10.004, 19.702], [7.264, 5.707, 23.457], [3.765, 5.708, 23.457], [8.789, 0.544, 19.637], [9.014, 6.856, 23.878], [5.514, 9.662, 23.81], [8.893, 4.276, 16.338], [2.013, 4.415, 23.831], [5.516, 3.039, 22.363], [7.183, 8.764, 18.169], [2.463, 7.334, 16.505], [0.35, 3.478, 17.909], [0.265, 5.707, 23.456], [3.845, 8.616, 18.217], [3.763, 4.447, 21.877], [0.266, 0.451, 23.446], [9.038, 8.601, 20.208], [0.319, 0.935, 18.243], [5.615, 7.595, 16.414], [0.264, 4.449, 21.876], [5.515, 4.416, 23.831], [7.266, 4.449, 21.876], [2.021, 0.582, 20.107], [0.266, 1.926, 22.067], [9.018, 9.66, 23.811], [2.014, 6.857, 23.876], [5.619, 5.782, 20.025], [3.765, 7.171, 22.061], [0.264, 7.17, 22.059], [9.016, 8.286, 22.343], [9.2, 3.173, 20.079], [8.956, 5.667, 19.899], [2.017, 3.04, 22.363], [9.016, 1.6, 23.884], [7.265, 7.17, 22.06], [7.267, 1.925, 22.068], [3.656, 3.266, 18.26], [7.097, 5.924, 17.97], [0.252, 4.734, 19.731], [5.518, 1.6, 23.885], [2.016, 9.662, 23.811], [2.042, 8.562, 20.157], [5.36, 10.293, 16.298], [3.76, 9.696, 21.858], [2.499, 9.556, 13.21], [0.372, 6.082, 18.073], [2.956, 4.005, 12.073], [2.194, 9.57, 15.212], [4.826, 10.375, 13.3], [0.543, 7.54, 15.514], [6.781, 8.788, 14.227], [9.009, 7.277, 18.416], [1.845, 3.18, 14.234], [8.09, 0.732, 16.638], [3.843, 6.069, 18.323], [5.308, 1.864, 17.641], [7.147, 5.909, 15.518], [5.251, 4.46, 12.04], [3.403, 0.688, 18.013], [6.272, 2.971, 15.753], [8.38, 2.369, 14.914], [0.114, 2.584, 15.474], [8.658, 7.76, 16.099], [3.598, 3.031, 15.449]]}, "structure_after_r2SCAN": {"cell_angstrom": [10.5, 10.5, 29.0], "elements": "Si O O O O Si O Si O O O O O O O O Si O O O O Si Si O Si Si Si Si O O O O O O O O O Si O O O Si Si O O O Si O Si Si Si Si O O Si O O O O O O O Si Si O O Si Si O Si O O O O O O O Hf O O O O O O Hf Hf Hf Hf Hf Hf Hf O O Hf Hf Hf Hf Hf Hf Hf Hf Hf Hf O O O O O Hf O O O Hf O O Hf O O O O O O O O O O O O O Hf O O Hf O O O O O Hf O O O O O Y O O O O La O Y Y O O Y La Y O O Y O O O", "tags": "00000110011001011111111110001000100000011011111001110100100101001111111022111212111212111222212111111221221221112122111222122212221122221112211211111111111111111111", "positions_angstrom": [[9.438, 1.567, 7.251], [3.667, 6.087, 7.41], [10.252, 8.343, 5.63], [7.912, 2.169, 7.404], [0.241, 3.894, 8.532], [9.953, 7.834, 12.132], [0.987, 4.58, 15.438], [0.986, 3.529, 7.159], [6.335, 0.138, 7.165], [6.505, 5.909, 11.73], [4.912, 0.971, 11.146], [3.45, 8.221, 8.934], [4.907, 9.695, 5.274], [10.242, 0.378, 11.096], [9.073, 8.654, 8.13], [0.404, 3.898, 12.526], [1.534, 3.819, 11.276], [7.564, 0.431, 10.821], [1.149, 5.152, 10.401], [4.23, 7.858, 13.949], [2.795, 0.993, 12.915], [6.286, 7.131, 10.751], [10.562, 3.575, 16.307], [5.298, 4.557, 14.285], [10.204, 4.987, 9.588], [6.342, 1.71, 7.521], [2.511, 9.424, 8.344], [1.383, 8.343, 5.834], [0.76, 8.102, 13.043], [2.467, 2.821, 7.281], [5.47, 8.047, 7.214], [5.261, 2.635, 6.705], [8.43, 4.076, 13.511], [9.355, 0.16, 6.47], [1.267, 4.969, 6.485], [10.402, 2.577, 6.395], [9.43, 6.233, 8.871], [3.481, 10.419, 5.685], [10.253, 1.352, 8.645], [1.795, 10.369, 9.476], [5.336, 6.62, 9.49], [2.72, 5.62, 6.164], [4.396, 1.0, 12.659], [9.186, 4.443, 10.749], [5.957, 1.785, 9.054], [5.6, 8.306, 11.67], [5.005, 3.055, 14.834], [7.583, 8.795, 5.885], [6.082, 9.27, 6.35], [6.37, 1.54, 10.59], [5.534, 8.591, 13.279], [9.066, 7.694, 9.404], [2.229, 6.995, 5.4], [8.857, 9.019, 12.318], [9.071, 9.065, 6.541], [2.196, 9.582, 5.115], [5.122, 2.255, 13.368], [1.453, 8.596, 7.44], [3.56, 4.339, 5.497], [7.611, 7.751, 10.067], [3.37, 10.364, 7.326], [10.231, 7.931, 10.52], [4.518, 7.212, 8.223], [3.714, 2.834, 6.184], [8.66, 0.958, 13.18], [9.501, 6.313, 12.593], [8.801, 0.1, 11.859], [9.382, 4.662, 12.374], [1.359, 2.375, 10.507], [0.668, 1.002, 9.928], [6.65, 2.952, 11.241], [3.457, 1.497, 5.254], [0.395, 9.028, 21.761], [3.899, 1.254, 21.969], [0.522, 8.018, 18.001], [2.141, 5.132, 19.942], [5.723, -0.108, 19.41], [7.398, -0.219, 23.35], [7.408, 2.365, 18.224], [7.394, 9.027, 21.762], [5.617, 2.668, 20.147], [5.653, 7.875, 20.126], [2.031, 2.625, 20.11], [5.646, 6.188, 23.78], [7.32, 3.892, 19.605], [3.897, -0.22, 23.348], [9.186, 1.393, 18.283], [7.304, 9.248, 19.774], [2.199, 6.558, 18.47], [2.146, 7.619, 22.245], [9.147, 2.372, 22.265], [9.145, 3.746, 23.734], [2.148, 0.931, 23.785], [3.981, 8.32, 16.123], [5.647, 7.618, 22.245], [0.399, 9.267, 19.576], [2.149, 1.355, 18.534], [7.29, 8.934, 16.138], [5.619, 6.58, 18.459], [3.963, 3.969, 19.676], [3.887, 9.388, 19.642], [7.396, 5.038, 23.36], [3.896, 5.038, 23.359], [8.918, -0.097, 19.524], [9.146, 6.187, 23.78], [5.645, 8.992, 23.712], [8.979, 3.88, 16.301], [2.144, 3.746, 23.734], [5.647, 2.37, 22.266], [7.311, 8.187, 18.079], [2.59, 6.832, 16.42], [0.44, 2.886, 17.812], [0.396, 5.037, 23.358], [3.972, 8.0, 18.179], [3.894, 3.778, 21.78], [0.397, -0.219, 23.348], [9.175, 7.956, 20.106], [0.45, 0.301, 18.137], [5.704, 7.097, 16.332], [0.395, 3.779, 21.779], [5.646, 3.746, 23.734], [7.397, 3.78, 21.779], [2.139, -0.055, 20.014], [0.397, 1.256, 21.97], [9.149, 8.991, 23.713], [2.145, 6.187, 23.778], [5.728, 5.149, 19.931], [3.896, 6.502, 21.963], [0.395, 6.501, 21.962], [9.147, 7.617, 22.245], [9.342, 2.523, 20.002], [9.074, 5.03, 19.814], [2.148, 2.37, 22.265], [9.147, 0.93, 23.787], [7.396, 6.501, 21.962], [7.398, 1.256, 21.971], [3.764, 2.646, 18.166], [7.207, 5.359, 17.896], [0.379, 4.1, 19.663], [5.649, 0.931, 23.787], [2.147, 8.993, 23.714], [2.144, 7.917, 20.055], [5.499, 9.796, 16.306], [3.892, 9.026, 21.76], [2.55, 9.283, 13.279], [0.49, 5.461, 18.014], [2.935, 3.882, 12.056], [2.298, 9.179, 15.28], [4.895, 10.122, 13.346], [0.639, 7.189, 15.498], [6.852, 8.447, 14.165], [9.112, 6.64, 18.326], [1.838, 2.897, 14.134], [8.232, 0.247, 16.517], [3.959, 5.448, 18.224], [5.452, 1.303, 17.653], [7.256, 5.466, 15.436], [5.249, 4.26, 12.07], [3.538, 0.055, 17.933], [6.249, 2.557, 15.725], [8.376, 2.05, 14.914], [0.138, 2.191, 15.347], [8.764, 7.288, 16.014], [3.55, 2.72, 15.366]]}, "run_times": ["melt and quench of 2 cells with the learned potential PET-MAD, 64 runs (164 atoms): 2,254 to 5,238 s each on 4 vCPUs (AMD EPYC, Intel Xeon).", "r²SCAN relaxation, 128 runs (164 atoms): 128 to 759 s each on 16 vCPUs (AMD EPYC, Intel Xeon).", "HSE06 single point, 4 runs (164 atoms): 476 to 512 s each on 16 vCPUs (AMD EPYC)."]}